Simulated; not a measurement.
{"formula": "Tl2DyBiSe4", "space_group": "P2/m", "property": "effective masses", "method": {"name": "r²SCAN+rVV10 without spin–orbit coupling or phonons, as the bare bands' conductivity masses, averaged over each edge's carriers at 300 K", "program": "Our DFT code and BoltzTraP2 26.3.1", "known_error": "We have no test with 4f electrons in the core, and in our tests on two lead chalcogenides, of whose gaps spin–orbit coupling takes much, masses without it were about four times the measured ones or more."}, "notes": ["A carrier's mass is the harmonic mean over directions.", "The distance to the next band is the least at one k-point, among the states within 0.1 eV of the edge.", "Spin–orbit coupling on its heavy atoms can change the masses markedly.", "Real 4f levels, which are left out, can lie within the gap, and then take the place of a band edge.", "Coordinates of k are in the reciprocal axes of the conventional cell.", "The remaining notes are on the crystal's structure and ground state.", "Dy is calculated as trivalent, with its 4f electrons held in the core, so their moment and levels are left out. Its PAW file is pslibrary's, regenerated with an added f projector that was set by agreement with VASP.", "Without spin–orbit coupling, the gap in r²SCAN+rVV10 of a compound of Pb, Bi or Po can be far wider than the real one, as it is in PbTe and Bi₂Te₃."], "caution": "Some of these results are doubtful; see the notes after them.", "structure": {"cell": {"a": 7.283, "b": 4.18, "c": 7.993, "beta": 107.53}, "sites": [["Tl", "1a", 0, 0, 0], ["Tl", "1e", 0.5, 0.5, 0], ["Dy", "1f", 0, 0.5, 0.5], ["Bi", "1g", 0.5, 0, 0.5], ["Se", "2m", 0.2292, 0, 0.7084], ["Se", "2n", 0.2545, 0.5, 0.2864]], "relaxed_in": "r²SCAN+rVV10", "starting_structure": "a calculated one from the Alexandria database"}, "values": {"electron_mass_mₑ": 0.24, "electron_masses_by_direction_mₑ": {"at 3° from [101]": 0.15, "along b": 0.2, "at 9° from [10−1]": 0.82}, "electron_density_of_states_mass_mₑ": 0.29, "effective_density_of_conduction_states_at_300_K_per_cm3": 3.8e+18, "conduction_bottom_at": "zone-boundary point k = (0.5, 0.5, −0.5)", "distance_to_the_next_conduction_band_eV": 0.44, "hole_mass_mₑ": 0.37, "hole_masses_by_direction_mₑ": {"at 6° from the normal to the ab plane": 0.24, "at 6° from a": 0.5, "along b": 0.51}, "hole_density_of_states_mass_mₑ": 0.37, "effective_density_of_valence_states_at_300_K_per_cm3": 5.7e+18, "valence_top_at": "zone-boundary point k = (0, 0, 0.5)", "distance_to_the_next_valence_band_eV": 1.05}, "ground_state": {"method": "r²SCAN+rVV10", "program": "our DFT code", "energy_above_hull_meV_per_atom": 3, "magnetic_order_without_4f_moments": "none"}, "notes_on_the_results": {"notes": ["Spin–orbit coupling, which is left out, may take much of so narrow a gap or invert it, which would make these masses false.", "The remaining notes are on the crystal's structure and ground state.", "A further run in VASP shows that spin–orbit coupling may open, close or invert a gap in the ground state."]}, "run_times": {"this_property": ["Our DFT code, r²SCAN+rVV10 single point with band energies, 5 runs (8 atoms, 36 k-points): from 5 s (bands at 74 k-points) to 10 s (bands at 259 k-points) on 16 vCPUs, summing to 38 s.", "BoltzTraP2, band interpolation and Boltzmann transport (8 atoms, 3 bands, 560 irreducible k-points): 5 s on 4 vCPUs (Intel Xeon).", "Together these used 10 vCPU-minutes."]}}